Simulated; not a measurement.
{"formula": "Te3Se4", "space_group": "C2/m", "property": "lattice thermal conductivity", "of": {"temperature_K": 300}, "method": {"name": "harmonic phonons by finite displacements in r²SCAN+rVV10", "program": "Our DFT code for the forces and phonopy 4.13 for the interpolation, with our own scripts for the force constants and sums", "known_error": "In our tests of r²SCAN, 11 of 136 crystals with a measured structure had an imaginary mode, and in 7 crystals whose lowest mode was at 20i to 73i cm⁻¹, VASP's lay within 9 cm⁻¹ of it."}, "notes": ["The electrons are smeared by 0.15 eV, which weakens any anomaly that comes from the Fermi surface.", "In a metal an imaginary mode can depend on the functional: in our test on a compound without moments, one of about 70i cm⁻¹ in r²SCAN was a real 75 in PBEsol.", "The k-points can move a metal's low modes far: in our tests a denser mesh raised one by half in one metal, and made a large imaginary one real in another.", "Wavevectors q are in the reciprocal axes of the conventional cell.", "The values leave out spin–orbit coupling."], "caution": "Some of these results are doubtful; see the notes after them.", "values": {"conductivity_W_per_m_K": null}, "structure": {"cell": {"a": 14.016, "b": 3.779, "c": 8.933, "beta": 116.45}, "sites": [["Te", "2a", 0, 0, 0], ["Te", "4i", 0.2936, 0, 0.3259], ["Se", "4i", 0.1092, 0, 0.45], ["Se", "4i", 0.3418, 0, 0.9466]], "relaxed_in": "r²SCAN+rVV10", "starting_structure": "a calculated one from the Open Quantum Materials Database"}, "ground_state": {"method": "r²SCAN+rVV10", "program": "our DFT code", "energy_above_hull_meV_per_atom": 127, "magnetic_order": "none"}, "notes_on_the_results": {"notes": ["No conductivity was calculated, since the Boltzmann equation needs every phonon to be real.", "The imaginary modes weren't calculated again with more k-points, although too few can make one where the bands are steep.", "There are imaginary modes at 4 of the 6 wavevectors that were calculated. The lowest calculated mode is 85i cm⁻¹ at q = (0, 0, 1/2). It has 67% of its kinetic energy on Se and 33% on Te, and moves the atoms mostly along b. Se moves furthest. So the crystal, as calculated, would distort at 0 K, unless zero-point motion prevents it. Heat can make such a structure stable, which harmonic phonons can't show.", "The remaining notes are on the crystal's structure and ground state.", "The crystal's relaxation moved far from the starting structure."]}, "run_times": {"this_property": ["Our DFT code, r²SCAN+rVV10 single point, 65 runs: from 15 s (7 atoms, 480 k-points) to 78 s (14 atoms, 240 k-points) on 16 vCPUs (AMD EPYC), summing to 57 min.", "phonopy, phonon spectrum and thermal properties from given force constants (7 atoms): 2 s on 4 vCPUs (AMD EPYC).", "phonopy, phonon density of states from given force constants (7 atoms): 2 s on 4 vCPUs (AMD EPYC).", "Together these used 15 vCPU-hours."]}}